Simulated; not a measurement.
{"formula": "Mn3SnN", "space_group": "Pm-3m", "property": "dilute substitutional solute", "of": {"solute": "Al"}, "method": {"name": "r²SCAN supercell, relaxed in a fixed cell and corrected for its strain", "program": "dft", "known_error": "In pure non-magnetic metals, plain r²SCAN missed 22 measured heats of solution by 0.13 eV on average and up to 0.5, 32 changes of volume by 0.6 Å³ and up to 3.8, with transition metals' the worst, and 18 bindings with a vacancy by 0.07 eV and up to 0.2, and all three heats at saturation were 0.3 to 0.7 eV too high; no compound was checked; no magnet was checked in this functional."}, "notes": ["One atom of Al took the place of one of Sn or Mn or N in an antiferromagnetic supercell of 60 atoms that repeats every 10.0 Å, and the atoms were relaxed in the fixed cell. Each of three unlike sites was calculated.", "The values leave out spin–orbit coupling.", "The remaining notes are on the crystal's structure and ground state.", "A non-collinear magnetic order, of which none was calculated, may be lower.", "r²SCAN can give a metal moments that are too large, or that the real one lacks, and can choose the wrong order.", "r²SCAN's large moments on Mn made several metals' volumes over 5% too large in our tests."], "caution": "The crystal's structure or ground state is in some doubt; see the notes after the results.", "values": {"replaces": "Sn", "heat_of_solution_from_its_element_eV": -0.34, "chemical_potential_of_the_replaced_atom_for_that_heat_from_its_element_eV": -0.14, "heat_of_solution_at_saturation_eV": 1.49, "change_of_volume_Å3_per_solute_atom": -8.4}, "structure": {"cell": {"a": 4.087}, "sites": [["Mn", "3c", 0, 0.5, 0.5], ["Sn", "1a", 0, 0, 0], ["N", "1b", 0.5, 0.5, 0.5]], "relaxed_in": "r²SCAN", "starting_structure": "a measured one from the Crystallography Open Database"}, "ground_state": {"method": "r²SCAN", "program": "dft", "energy_above_hull_meV_per_atom": 0, "magnetic_order": "antiferromagnetic", "kind_of_order_is_decided_in_this_method": false}, "notes_on_the_results": {"notes": ["Its heat of solution on Sn is −0.34 eV, counted from fcc Al (space group Fm-3m), so dissolving it gives off heat. That is for the growth of the host that favours the solute most, with a chemical potential, counted from the element at 0 K, of −0.14 eV for Sn, in equilibrium with solid Mn₃N₂ from the Materials Project and solid Mn₄N from the Materials Project. The heat would be 0.70 eV on Mn and 2.20 eV on N, in the growth that favours each. So those differences needn't be site preferences. The Al prefers the site of Sn to that of Mn by 1.13 eV where the host is grown poorest in Sn or N, and the site of Sn to that of Mn by 0.90 eV where it is poorest in Mn. At saturation the heat on Sn is 1.49 eV, with chemical potentials, counted from the elements at 0 K, of −1.83 eV for Al and −0.14 eV for Sn, in equilibrium with solid AlN from the Materials Project, solid Mn₃Sn (structure by analogy) and solid Mn₄N from the Materials Project. That heat depends on how stable solid Mn₃Sn really is, for which only a predicted structure was used. The higher the heat at saturation, the less dissolves.", "With the Al on Sn, relaxing moves the nearest atoms: 12 Mn by 0.05 Å inwards. The Al stays on the site, and as nearest neighbours has 12 Mn at 2.80 to 2.89 Å. By the cell's stress and the host's bulk modulus, each atom of Al would shrink the crystal by 8.4 Å³, or 62% of a mean atom's volume. For the fixed cell's strain, 0.02 eV has been taken off its energy there. For a large misfit, larger cells changed the heats by up to 0.2 eV in our three tests, and may change them by more. The Al has next to no moment.", "On Mn the Al would change the volume by +4.6 Å³, and has 2 N at 2.02 Å. On N it would change the volume by +29.5 Å³, and has 6 Mn at 2.35 Å.", "No site between the atoms was calculated. Each cell was relaxed again after the Al had been pushed 0.3 Å off its place, so that no symmetry could hold it. That gained no more than 0.02 eV. A lower form may still have been missed. Zero-point motion and the entropy of vibrations are left out.", "The remaining notes are on the crystal's structure and ground state.", "The magnetic order is undecided, since the lowest states are too close to rank with confidence.", "In its magnetic order, a distortion strains the crystal by up to 2.7%, which is averaged out in the structure that is given."]}, "run_times": {"this_property": ["Choice of a supercell: 2 s on 16 vCPUs (AMD EPYC).", "r²SCAN single point, 6 runs (spin-polarised): from 84 s (10 atoms, 1,260 k-points) to 11 min (60 atoms, 210 k-points) on 16 vCPUs (AMD EPYC), summing to 27 min.", "r²SCAN relaxation in a fixed cell, 9 runs (60 atoms, 3×3×3 k-mesh, spin-polarised): from 87 s (4 steps) to 3.8 min (6 steps) on 16 vCPUs, summing to 23 min.", "Together these used 13 vCPU-hours.", "Its runs, timed or not, include those on the perfect crystal, but not any shared ones behind its elements' energies and its competing phases."]}}